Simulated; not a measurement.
{"subject": "A step of wet etching: the Ge–N bond of GeF₃–NH₂, attacked in water by water, with 3 further water molecules", "context": "The cluster is a free molecule that stands for one site of the oxidised surface of a nitride of Ge, with no lattice to hold it. The etchant is met in rinses and every aqueous bath. Clusters and etchants are crossed systematically, so this needn't be a workable etch, and one step's rate isn't a film's etch rate.", "cluster_smiles": "[F][Ge:1]([F])([F])[NH2:2]", "etchant_smiles": "[OH2:3]", "numbered_atoms": "1 is the centre, 2 leaves it, and 3 or an atom like it attacks. Protons on N, O, S and halogens are free to move, so the names are of the starting forms.", "total_charge": 0, "method": {"search": "A learned potential (OrbMol-v2), with a correction for the solvent that we fitted to DFT, searched at random for the complexes, intermediates and saddles, with protons passing directly or by way of the other molecules. It kept only paths on which the named etchant breaks the named bond, though a water may bind the centre too, and which leave the cluster's other bonds whole. So an attack by another of the molecules, on another bond or on a capping group may be faster. Most of that search ran on a quicker network that we taught to copy the potential, which then refined the lowest. All structures are closed shells, so no path by way of radicals, or of the solid's own electrons and holes, was searched.", "structures_and_vibrations": "B3LYP-D4 in PySCF, in a C-PCM continuum of water with SMD's radii (but at least 2 Å for metals), then converged the lowest candidates, followed each saddle downhill to both its ends by relaxations in short steps, and gave the vibrations, by differences of its forces. Its basis is def2-SVP on H to F, and def2-TZVP on heavier atoms without the main groups' f functions, with diffuse functions on N, chalcogens and halogens. Every structure, vibration and energy here is from DFT or beyond. ", "energies": "Final energies are single points by PySCF, in the def2-TZVPD basis with density fitting, in SMD's continuum of water at 25 °C, with SMD18's radii for Br and I and at least 2 Å for each metal. Elements past Kr have def2's scalar-relativistic core potentials, and there is no other relativity, no spin–orbit coupling and no counterpoise correction. The second continuum is C-PCM, with 1.2 times the van der Waals radii (1.32 Å for H, and at least 2.4 Å for metals) and no surface tensions. The values in a vacuum are on the same structures. There most ions with two or more negative charges don't bind their last electrons, which only the basis holds in. CCSD(T) is a composite estimate of its basis limit in a vacuum, with ωB97M-V's solvation energy added: Hartree–Fock in quadruple zeta, MP2's correlation extrapolated from triple and quadruple zeta (both by PySCF), and Psi4's DLPNO-CCSD(T) less its local MP2 in triple zeta, with its normal cut-offs, but for a tight one on pairs and looser ones on triples. The bases are jun-cc-pV(n+d)Z for H, B to F and Al to Cl, cc-pwCVnZ for the d block, and aug-cc-pwCVnZ less its highest diffuse shell for the heavier p block, with core potentials from Cu on. The d block's outer cores and the heavier p block's d shells are correlated, and other cores are frozen. On 14 small reactions of ours, the local approximation was 0.014 eV (0.6% of their mean size) from canonical CCSD(T) on average, and at most 0.04 eV (3%), and bound every complex a little too weakly.", "charges_and_bond_orders": "Charges, Wiberg's bond orders (both in intrinsic atomic orbitals) and frontier levels are ωB97M-V's in SMD. Atoms are numbered by their lines in that point's own structure, and angles are in degrees.", "free_energies": "A free energy adds to each method's energy the zero-point and thermal terms of a rigid rotor and harmonic oscillator, with Grimme's free-rotor entropy for soft modes, at 1 mol/L. Each state is the lowest arrangement that was found for it, with no symmetry number or entropy of conformers, so values are for one bond. Changes of conformer and of hydrogen bonds, the moves of protons away from an intermediate's centre or within the reactants' and products' complexes, and a metal's uptake of water are all taken to be fast.", "barriers_and_rates": "The barrier is the largest rise in free energy along the path, from the separate reactants, their complex, or any intermediate that is reached before that rise's top. B3LYP-D4, with estimated thermal terms, judges which minima off the path are so reached. But where such a minimum seemed deep enough to raise the barrier, and its way in lay within about 30 kJ/mol of that top, ωB97M-V at 25 °C settles it for all methods. Every method's barrier is along the path that is lowest by ωB97M-V, which needn't be its own lowest. Rates are Eyring's, with no tunnelling or recrossing. The continuum is that of pure water at 25 °C at every temperature, which is a rough stand-in for a hot or concentrated bath, and its own entropy is counted in the energy. Bringing molecules together costs a gas's entropy here, so a barrier from the separate reactants probably grows too fast with temperature, by roughly 15 kJ/mol in 100 K, and these rates give no reliable activation energy."}, "known_errors": "These calculations missed their check against measurements, in every method. On 31 measured rates of molecules in water, ωB97M-V's barriers are 13 kJ/mol (17%) off on average, which is over a hundredfold in rate. It orders 49 of 53 clearly different pairs of molecules' rates rightly, but its differences are about as far off as the measured ones are large. Against 19 etch rates of Si, Ge and their compounds, each taken as one site's barrier, it's 27 kJ/mol (30%) off, and orders only 16 of 21 clear pairs rightly, so it doesn't predict selectivities. Its 22 activation energies are 30 kJ/mol (51%) too low on average. No molecule tested an oxidation, fluoride's attack on Si, or any bond of Si or Ge but Si–O, and nothing tested HfO₂, ZrO₂, a low-k film or any III–V compound but AlN. In our own tests, three new searches in place of the one, with an earlier and less thorough way of following them up, moved 102 barriers by 4 kJ/mol (6%) on average, 13 of them by over 10, and by at most 26. Converging and vibrating the structures again in a triple-zeta basis on every atom moved 21 smaller cases' barriers by 1.2 kJ/mol (1.4%) on average, and by at most 4. The forces leave out the grid's response. Adding it, on a finer grid, moved 34 structures' free energies by 0.3 kJ/mol on average (0.4% of a typical barrier), and by at most 3.", "separate_reactants": {"about": "The zero of every level is the cluster alone at 1 mol/L, and the etchant together with its waters at 13.8 mol/L, which is pure water's 55.3 shared among such clusters, each in the continuum.", "cluster": {"centre": "Ge2", "centre's_charge": 1.94, "centre's_neighbours": [{"atoms": "Ge2–N1", "group": "NH₂, which leaves", "length_ang": 1.785, "bond_order": 0.96, "charge": -0.97, "hydrogen_bonds_accepted": 0}, {"atoms": "Ge2–F3", "group": "F", "length_ang": 1.741, "bond_order": 0.66, "charge": -0.56, "hydrogen_bonds_accepted": 0, "angle_from_the_leaving_atom": 112}, {"atoms": "Ge2–F4", "group": "F", "length_ang": 1.741, "bond_order": 0.66, "charge": -0.56, "hydrogen_bonds_accepted": 0, "angle_from_the_leaving_atom": 112}, {"atoms": "Ge2–F5", "group": "F", "length_ang": 1.75, "bond_order": 0.65, "charge": -0.56, "hydrogen_bonds_accepted": 0, "angle_from_the_leaving_atom": 121}], "highest_filled_eV": -11.153, "lowest_empty_eV": 0.429}, "etchant_with_its_waters": {"molecules": "4 H₂O", "highest_filled_eV": -11.552}}, "mechanism": "associative: the centre takes a new group, and the bond breaks afterwards", "lowest_path_found": [{"point": "the reactants' complex", "molecules": "GeH₂NF₃ + 4 H₂O", "free_energy_at_25_C_kJ_per_mol": {"ωB97M-V": 27.1, "PBE0-D3(BJ)": 22.5, "r²SCAN-D4": 24.2, "LC-ωPBE-D3(BJ)": 27.7, "CCSD(T)": 27.9, "ωB97M-V in C-PCM": 30.9}, "energy_without_thermal_terms_by_ωB97M-V_kJ_per_mol": -17.8, "centre": "Ge2", "centre's_charge": 1.93, "centre's_neighbours": [{"atoms": "Ge2–N5", "group": "NH₂, which leaves", "length_ang": 1.79, "bond_order": 0.94, "charge": -0.95, "hydrogen_bonds_accepted": 1}, {"atoms": "Ge2–F1", "group": "F", "length_ang": 1.745, "bond_order": 0.65, "charge": -0.54, "hydrogen_bonds_accepted": 1, "angle_from_the_leaving_atom": 112}, {"atoms": "Ge2–F3", "group": "F", "length_ang": 1.746, "bond_order": 0.66, "charge": -0.55, "hydrogen_bonds_accepted": 0, "angle_from_the_leaving_atom": 120}, {"atoms": "Ge2–F4", "group": "F", "length_ang": 1.739, "bond_order": 0.67, "charge": -0.55, "hydrogen_bonds_accepted": 0, "angle_from_the_leaving_atom": 113}]}, {"point": "held point 1", "what": "No lower saddle was found for this part, in which Ge2–O6 forms. In its place this is the structure relaxed with Ge2–O6 held apart, from which DFT falls to the bonded side when it's let go.", "force_left_on_that_bond_eV_per_ang": 0.01, "free_energy_at_25_C_kJ_per_mol": {"ωB97M-V": 28.1, "PBE0-D3(BJ)": 25.4, "r²SCAN-D4": 25.3, "LC-ωPBE-D3(BJ)": 28.9, "CCSD(T)": 29.7, "ωB97M-V in C-PCM": 28.4}, "energy_without_thermal_terms_by_ωB97M-V_kJ_per_mol": -15.4, "centre": "Ge2", "centre's_charge": 1.93, "centre's_neighbours": [{"atoms": "Ge2–N5", "group": "NH₂, which leaves", "length_ang": 1.793, "bond_order": 0.93, "charge": -0.95, "hydrogen_bonds_accepted": 1}, {"atoms": "Ge2–F1", "group": "F", "length_ang": 1.744, "bond_order": 0.66, "charge": -0.55, "hydrogen_bonds_accepted": 0, "angle_from_the_leaving_atom": 118}, {"atoms": "Ge2–F3", "group": "F", "length_ang": 1.743, "bond_order": 0.66, "charge": -0.55, "hydrogen_bonds_accepted": 0, "angle_from_the_leaving_atom": 113}, {"atoms": "Ge2–F4", "group": "F", "length_ang": 1.741, "bond_order": 0.66, "charge": -0.55, "hydrogen_bonds_accepted": 0, "angle_from_the_leaving_atom": 114}, {"atoms": "Ge2–O6", "group": "OH₂", "length_ang": 3.46, "bond_order": 0, "charge": -0.79, "hydrogen_bonds_accepted": 1, "angle_from_the_leaving_atom": 79}]}, {"point": "intermediate 1", "what": "an adduct", "molecules": "GeH₄NOF₃ + 3 H₂O", "free_energy_at_25_C_kJ_per_mol": {"ωB97M-V": -18.9, "PBE0-D3(BJ)": -19.1, "r²SCAN-D4": -27.2, "LC-ωPBE-D3(BJ)": -19.2, "CCSD(T)": -5.1, "ωB97M-V in C-PCM": -20.1}, "energy_without_thermal_terms_by_ωB97M-V_kJ_per_mol": -67.2, "centre": "Ge2", "centre's_charge": 1.84, "centre's_neighbours": [{"atoms": "Ge2–N5", "group": "NH₂, which leaves", "length_ang": 1.823, "bond_order": 0.85, "charge": -0.95, "hydrogen_bonds_accepted": 1}, {"atoms": "Ge2–F1", "group": "F", "length_ang": 1.819, "bond_order": 0.54, "charge": -0.62, "hydrogen_bonds_accepted": 0, "angle_from_the_leaving_atom": 95}, {"atoms": "Ge2–F3", "group": "F", "length_ang": 1.776, "bond_order": 0.6, "charge": -0.59, "hydrogen_bonds_accepted": 0, "angle_from_the_leaving_atom": 120}, {"atoms": "Ge2–F4", "group": "F", "length_ang": 1.776, "bond_order": 0.6, "charge": -0.58, "hydrogen_bonds_accepted": 0, "angle_from_the_leaving_atom": 128}, {"atoms": "Ge2–O9", "group": "OH₂", "length_ang": 1.976, "bond_order": 0.45, "charge": -0.71, "hydrogen_bonds_accepted": 0, "angle_from_the_leaving_atom": 90}]}, {"point": "saddle 1", "what": "Between the two ends of its descents, H17 moves from O8 to O6.", "unstable_mode_per_cm": "559i", "that_mode_mostly_changes": ["O6–H17", "O8–H17"], "free_energy_at_25_C_kJ_per_mol": {"ωB97M-V": -14.4, "PBE0-D3(BJ)": -19.0, "r²SCAN-D4": -31.0, "LC-ωPBE-D3(BJ)": -17.0, "CCSD(T)": 3.7, "ωB97M-V in C-PCM": -12.2}, "energy_without_thermal_terms_by_ωB97M-V_kJ_per_mol": -59.5, "centre": "Ge2", "centre's_charge": 1.82, "centre's_neighbours": [{"atoms": "Ge2–N5", "group": "NH₂, which leaves", "length_ang": 1.834, "bond_order": 0.82, "charge": -0.95, "hydrogen_bonds_accepted": 1}, {"atoms": "Ge2–F1", "group": "F", "length_ang": 1.834, "bond_order": 0.51, "charge": -0.64, "hydrogen_bonds_accepted": 0, "angle_from_the_leaving_atom": 92}, {"atoms": "Ge2–F3", "group": "F", "length_ang": 1.853, "bond_order": 0.49, "charge": -0.63, "hydrogen_bonds_accepted": 1, "angle_from_the_leaving_atom": 93}, {"atoms": "Ge2–F4", "group": "F", "length_ang": 1.783, "bond_order": 0.6, "charge": -0.59, "hydrogen_bonds_accepted": 0, "angle_from_the_leaving_atom": 126}, {"atoms": "Ge2–O8", "group": "OH₂", "length_ang": 1.841, "bond_order": 0.62, "charge": -0.75, "hydrogen_bonds_accepted": 0, "angle_from_the_leaving_atom": 120}], "other_changing_bonds": [{"atoms": "O6–H17", "length_ang": 1.213, "bond_order": 0.41}, {"atoms": "O8–H17", "length_ang": 1.203, "bond_order": 0.42}]}, {"point": "intermediate 2", "what": "an adduct", "molecules": "GeH₃NOF₃⁻ + H₃O⁺ + 2 H₂O", "free_energy_at_25_C_kJ_per_mol": {"ωB97M-V": -21.7, "PBE0-D3(BJ)": -27.1, "r²SCAN-D4": -38.4, "LC-ωPBE-D3(BJ)": -24.1, "CCSD(T)": -4.5, "ωB97M-V in C-PCM": -16.3}, "energy_without_thermal_terms_by_ωB97M-V_kJ_per_mol": -80.5, "centre": "Ge2", "centre's_charge": 1.82, "centre's_neighbours": [{"atoms": "Ge2–N5", "group": "NH₂, which leaves", "length_ang": 1.861, "bond_order": 0.75, "charge": -0.91, "hydrogen_bonds_accepted": 1}, {"atoms": "Ge2–F1", "group": "F", "length_ang": 1.832, "bond_order": 0.52, "charge": -0.64, "hydrogen_bonds_accepted": 0, "angle_from_the_leaving_atom": 92}, {"atoms": "Ge2–F3", "group": "F", "length_ang": 1.78, "bond_order": 0.6, "charge": -0.58, "hydrogen_bonds_accepted": 0, "angle_from_the_leaving_atom": 121}, {"atoms": "Ge2–F4", "group": "F", "length_ang": 1.881, "bond_order": 0.46, "charge": -0.62, "hydrogen_bonds_accepted": 1, "angle_from_the_leaving_atom": 90}, {"atoms": "Ge2–O7", "group": "OH", "length_ang": 1.8, "bond_order": 0.72, "charge": -0.84, "hydrogen_bonds_accepted": 1, "angle_from_the_leaving_atom": 122}]}, {"point": "saddle 2", "what": "Between the two ends of its descents, H11 moves from O8 to N5 and H14 moves from O6 to O8.", "unstable_mode_per_cm": "454i", "that_mode_mostly_changes": ["O6–H14", "O8–H14"], "free_energy_at_25_C_kJ_per_mol": {"ωB97M-V": -16.5, "PBE0-D3(BJ)": -23.9, "r²SCAN-D4": -36.1, "LC-ωPBE-D3(BJ)": -19.8, "CCSD(T)": 2.1, "ωB97M-V in C-PCM": -11.2}, "energy_without_thermal_terms_by_ωB97M-V_kJ_per_mol": -71.3, "centre": "Ge2", "centre's_charge": 1.82, "centre's_neighbours": [{"atoms": "Ge2–N5", "group": "NH₂, which leaves", "length_ang": 1.853, "bond_order": 0.77, "charge": -0.93, "hydrogen_bonds_accepted": 1}, {"atoms": "Ge2–F1", "group": "F", "length_ang": 1.865, "bond_order": 0.47, "charge": -0.62, "hydrogen_bonds_accepted": 1, "angle_from_the_leaving_atom": 91}, {"atoms": "Ge2–F3", "group": "F", "length_ang": 1.783, "bond_order": 0.6, "charge": -0.59, "hydrogen_bonds_accepted": 0, "angle_from_the_leaving_atom": 122}, {"atoms": "Ge2–F4", "group": "F", "length_ang": 1.846, "bond_order": 0.5, "charge": -0.65, "hydrogen_bonds_accepted": 0, "angle_from_the_leaving_atom": 92}, {"atoms": "Ge2–O9", "group": "OH", "length_ang": 1.804, "bond_order": 0.71, "charge": -0.84, "hydrogen_bonds_accepted": 1, "angle_from_the_leaving_atom": 122}], "other_changing_bonds": [{"atoms": "N5–H11", "length_ang": 1.596, "bond_order": 0.21}, {"atoms": "O6–H14", "length_ang": 1.27, "bond_order": 0.37}, {"atoms": "O8–H11", "length_ang": 1.047, "bond_order": 0.63}, {"atoms": "O8–H14", "length_ang": 1.159, "bond_order": 0.47}]}, {"point": "intermediate 3", "what": "an adduct", "molecules": "GeH₄NOF₃ + 3 H₂O", "free_energy_at_25_C_kJ_per_mol": {"ωB97M-V": -53.4, "PBE0-D3(BJ)": -52.9, "r²SCAN-D4": -62.4, "LC-ωPBE-D3(BJ)": -53.7, "CCSD(T)": -41.4, "ωB97M-V in C-PCM": -52.8}, "energy_without_thermal_terms_by_ωB97M-V_kJ_per_mol": -111.4, "centre": "Ge2", "centre's_charge": 1.85, "centre's_neighbours": [{"atoms": "Ge2–N5", "group": "NH₃, which leaves", "length_ang": 1.944, "bond_order": 0.58, "charge": -0.76, "hydrogen_bonds_accepted": 0}, {"atoms": "Ge2–F1", "group": "F", "length_ang": 1.822, "bond_order": 0.53, "charge": -0.63, "hydrogen_bonds_accepted": 0, "angle_from_the_leaving_atom": 89}, {"atoms": "Ge2–F3", "group": "F", "length_ang": 1.774, "bond_order": 0.61, "charge": -0.58, "hydrogen_bonds_accepted": 0, "angle_from_the_leaving_atom": 117}, {"atoms": "Ge2–F4", "group": "F", "length_ang": 1.856, "bond_order": 0.48, "charge": -0.61, "hydrogen_bonds_accepted": 1, "angle_from_the_leaving_atom": 87}, {"atoms": "Ge2–O7", "group": "OH", "length_ang": 1.76, "bond_order": 0.83, "charge": -0.88, "hydrogen_bonds_accepted": 0, "angle_from_the_leaving_atom": 122}]}, {"point": "saddle 3", "what": "Between the two ends of its descents, Ge2–O8 forms.", "unstable_mode_per_cm": "88i", "that_mode_mostly_changes": ["Ge2–O8"], "free_energy_at_25_C_kJ_per_mol": {"ωB97M-V": -45.7, "PBE0-D3(BJ)": -41.6, "r²SCAN-D4": -53.8, "LC-ωPBE-D3(BJ)": -44.6, "CCSD(T)": -30.1, "ωB97M-V in C-PCM": -47.6}, "energy_without_thermal_terms_by_ωB97M-V_kJ_per_mol": -102.3, "centre": "Ge2", "centre's_charge": 1.86, "centre's_neighbours": [{"atoms": "Ge2–N5", "group": "NH₃, which leaves", "length_ang": 1.994, "bond_order": 0.52, "charge": -0.75, "hydrogen_bonds_accepted": 0}, {"atoms": "Ge2–F1", "group": "F", "length_ang": 1.809, "bond_order": 0.56, "charge": -0.61, "hydrogen_bonds_accepted": 0, "angle_from_the_leaving_atom": 174}, {"atoms": "Ge2–F3", "group": "F", "length_ang": 1.784, "bond_order": 0.59, "charge": -0.59, "hydrogen_bonds_accepted": 0, "angle_from_the_leaving_atom": 87}, {"atoms": "Ge2–F4", "group": "F", "length_ang": 1.775, "bond_order": 0.59, "charge": -0.59, "hydrogen_bonds_accepted": 0, "angle_from_the_leaving_atom": 91}, {"atoms": "Ge2–O8", "group": "OH₂", "length_ang": 3.159, "bond_order": 0.05, "charge": -0.82, "hydrogen_bonds_accepted": 0, "angle_from_the_leaving_atom": 91}, {"atoms": "Ge2–O9", "group": "OH", "length_ang": 1.796, "bond_order": 0.73, "charge": -0.84, "hydrogen_bonds_accepted": 1, "angle_from_the_leaving_atom": 88}]}, {"point": "intermediate 4", "what": "an adduct", "molecules": "GeH₆NO₂F₃ + 2 H₂O", "free_energy_at_25_C_kJ_per_mol": {"ωB97M-V": -80.1, "PBE0-D3(BJ)": -74.1, "r²SCAN-D4": -92.7, "LC-ωPBE-D3(BJ)": -79.4, "CCSD(T)": -55.1, "ωB97M-V in C-PCM": -83.3}, "energy_without_thermal_terms_by_ωB97M-V_kJ_per_mol": -143.1, "centre": "Ge2", "centre's_charge": 1.81, "centre's_neighbours": [{"atoms": "Ge2–N5", "group": "NH₃, which leaves", "length_ang": 2.022, "bond_order": 0.49, "charge": -0.74, "hydrogen_bonds_accepted": 0}, {"atoms": "Ge2–F1", "group": "F", "length_ang": 1.821, "bond_order": 0.53, "charge": -0.63, "hydrogen_bonds_accepted": 0, "angle_from_the_leaving_atom": 87}, {"atoms": "Ge2–F3", "group": "F", "length_ang": 1.83, "bond_order": 0.51, "charge": -0.64, "hydrogen_bonds_accepted": 0, "angle_from_the_leaving_atom": 88}, {"atoms": "Ge2–F4", "group": "F", "length_ang": 1.817, "bond_order": 0.52, "charge": -0.63, "hydrogen_bonds_accepted": 0, "angle_from_the_leaving_atom": 88}, {"atoms": "Ge2–O6", "group": "OH₂", "length_ang": 2.027, "bond_order": 0.38, "charge": -0.7, "hydrogen_bonds_accepted": 0, "angle_from_the_leaving_atom": 85}, {"atoms": "Ge2–O8", "group": "OH", "length_ang": 1.833, "bond_order": 0.66, "charge": -0.85, "hydrogen_bonds_accepted": 1, "angle_from_the_leaving_atom": 178}]}, {"point": "saddle 4", "what": "Between the two ends of its descents, Ge2–N5 breaks and H18 moves from O9 to N5.", "unstable_mode_per_cm": "159i", "that_mode_mostly_changes": ["N5–H18", "Ge2–N5"], "free_energy_at_25_C_kJ_per_mol": {"ωB97M-V": -0.5, "PBE0-D3(BJ)": 1.7, "r²SCAN-D4": -16.6, "LC-ωPBE-D3(BJ)": 1.1, "CCSD(T)": 24.1, "ωB97M-V in C-PCM": 1.4}, "energy_without_thermal_terms_by_ωB97M-V_kJ_per_mol": -55.1, "centre": "Ge2", "centre's_charge": 1.84, "centre's_neighbours": [{"atoms": "Ge2–N5", "group": "NH₃, which leaves", "length_ang": 2.922, "bond_order": 0.08, "charge": -0.85, "hydrogen_bonds_accepted": 1}, {"atoms": "Ge2–F1", "group": "F", "length_ang": 1.825, "bond_order": 0.53, "charge": -0.63, "hydrogen_bonds_accepted": 0, "angle_from_the_leaving_atom": 86}, {"atoms": "Ge2–F3", "group": "F", "length_ang": 1.829, "bond_order": 0.53, "charge": -0.63, "hydrogen_bonds_accepted": 0, "angle_from_the_leaving_atom": 86}, {"atoms": "Ge2–F4", "group": "F", "length_ang": 1.793, "bond_order": 0.59, "charge": -0.59, "hydrogen_bonds_accepted": 0, "angle_from_the_leaving_atom": 73}, {"atoms": "Ge2–O8", "group": "OH", "length_ang": 1.801, "bond_order": 0.7, "charge": -0.84, "hydrogen_bonds_accepted": 1, "angle_from_the_leaving_atom": 176}, {"atoms": "Ge2–O9", "group": "OH", "length_ang": 1.837, "bond_order": 0.63, "charge": -0.81, "hydrogen_bonds_accepted": 1, "angle_from_the_leaving_atom": 68}], "other_changing_bonds": [{"atoms": "N5–H18", "length_ang": 2.018, "bond_order": 0.06}]}, {"point": "the products' complex", "molecules": "GeH₂O₂F₃⁻ + NH₄⁺ + 2 H₂O", "free_energy_at_25_C_kJ_per_mol": {"ωB97M-V": -86.7, "PBE0-D3(BJ)": -85.2, "r²SCAN-D4": -96.8, "LC-ωPBE-D3(BJ)": -87.0, "CCSD(T)": -72.9, "ωB97M-V in C-PCM": -93.1}, "energy_without_thermal_terms_by_ωB97M-V_kJ_per_mol": -145.1, "centre": "Ge2", "centre's_charge": 1.86, "centre's_neighbours": [{"atoms": "Ge2–N5", "group": "NH₄, which leaves", "length_ang": 3.995, "bond_order": 0, "charge": -0.62, "hydrogen_bonds_accepted": 0}, {"atoms": "Ge2–F1", "group": "F", "length_ang": 1.78, "bond_order": 0.59, "charge": -0.59, "hydrogen_bonds_accepted": 0}, {"atoms": "Ge2–F3", "group": "F", "length_ang": 1.836, "bond_order": 0.5, "charge": -0.62, "hydrogen_bonds_accepted": 1}, {"atoms": "Ge2–F4", "group": "F", "length_ang": 1.842, "bond_order": 0.51, "charge": -0.64, "hydrogen_bonds_accepted": 0}, {"atoms": "Ge2–O7", "group": "OH", "length_ang": 1.796, "bond_order": 0.72, "charge": -0.84, "hydrogen_bonds_accepted": 1}, {"atoms": "Ge2–O9", "group": "OH", "length_ang": 1.796, "bond_order": 0.72, "charge": -0.84, "hydrogen_bonds_accepted": 1}]}], "barrier": {"at_25_C_kJ_per_mol": {"ωB97M-V": 79.6, "PBE0-D3(BJ)": 75.8, "r²SCAN-D4": 76.1, "LC-ωPBE-D3(BJ)": 80.6, "CCSD(T)": 79.2, "ωB97M-V in C-PCM": 84.7}, "range_over_the_methods_kJ_per_mol": 8.9, "that_range_as_percent_of_ωB97M-V's_barrier": 11, "by_ωB97M-V_it_runs": "from intermediate 4 to saddle 4", "its_parts_by_ωB97M-V_kJ_per_mol": {"energy_in_a_vacuum": 95.9, "the_continuum": -7.9, "zero_point_energy": -8.9, "thermal_enthalpy": -1.5, "minus_T_times_entropy": 2.0}, "the_same_rise_by_the_structures'_B3LYP-D4_kJ_per_mol": 74.6}, "rates": [{"celsius": 25, "barrier_by_ωB97M-V_kJ_per_mol": 79.6, "log10_of_the_rate_per_second_in_pure_water": {"ωB97M-V": -1.2, "PBE0-D3(BJ)": -0.5, "r²SCAN-D4": -0.5, "LC-ωPBE-D3(BJ)": -1.3, "CCSD(T)": -1.1, "ωB97M-V in C-PCM": -2.0}}, {"celsius": 80, "barrier_by_ωB97M-V_kJ_per_mol": 80.2, "log10_of_the_rate_per_second_in_pure_water": {"ωB97M-V": 1.0, "PBE0-D3(BJ)": 1.6, "r²SCAN-D4": 1.5, "LC-ωPBE-D3(BJ)": 0.9, "CCSD(T)": 1.1, "ωB97M-V in C-PCM": 0.3}}, {"celsius": 160, "barrier_by_ωB97M-V_kJ_per_mol": 81.2, "log10_of_the_rate_per_second_in_pure_water": {"ωB97M-V": 3.2, "PBE0-D3(BJ)": 3.6, "r²SCAN-D4": 3.6, "LC-ωPBE-D3(BJ)": 3.1, "CCSD(T)": 3.2, "ωB97M-V in C-PCM": 2.6}}], "net_reaction": {"about": "That bond's reaction with the neutral reagent, between separate molecules in the continuum with no explicit water, each at 1 mol/L but for water, which is pure. Against eight measured equilibria, ωB97M-V's net reactions are 28 kJ/mol (109%) too favourable for the four in which HF replaces a borate's OH, and 6 (47%) off on average for the rest.", "smiles": "O + [NH2][Ge]([F])([F])[F] >> N + [OH][Ge]([F])([F])[F]", "free_energy_at_25_C_kJ_per_mol": {"ωB97M-V": -2.9, "PBE0-D3(BJ)": -1.3, "r²SCAN-D4": -6.4, "LC-ωPBE-D3(BJ)": -0.7, "CCSD(T)": -2.2, "ωB97M-V in C-PCM": -6.5}, "energy_without_thermal_terms_by_ωB97M-V_kJ_per_mol": 6.3}, "other_saddles_or_held_points": {"about": "These are the structures' own B3LYP-D4 energies, with no thermal terms, above the reactants' complex. None is on the paths above.", "list": [{"between": ["intermediate 4", "an adduct"], "is_a_saddle": true, "energy_kJ_per_mol": -66.3, "changing_bonds_ang": ["O–H 2.17", "O–H 1.44", "O–H 1.06"]}, {"between": ["the products' complex", "an adduct"], "is_a_saddle": true, "energy_kJ_per_mol": -11.3, "changing_bonds_ang": ["Ge–N 3.26"]}, {"between": ["the reactants' complex", "intermediate 2"], "is_a_saddle": true, "energy_kJ_per_mol": 13.4, "changing_bonds_ang": ["Ge–O 2.90"]}]}, "starts_in_the_search": 8656, "series": ["MF₃–NH₂, in which what changes is the element M", "GeF₃–NH₂ with each etchant"], "structures_ang": {"the separate cluster": ["N 0.252 -0.089 -1.194", "Ge 0.010 0.111 0.563", "F 0.091 1.783 1.042", "F 1.253 -0.697 1.476", "F -1.459 -0.434 1.341", "H 0.307 -1.072 -1.475", "H -0.455 0.397 -1.753"], "the reactants' complex": ["F 0.587 1.353 1.771", "Ge 1.957 0.413 1.237", "F 2.545 -0.294 2.721", "F 3.176 1.594 0.855", "N 1.539 -0.629 -0.158", "O -0.733 -2.284 0.582", "O 0.305 0.927 -2.234", "O -2.320 0.910 -1.460", "O -2.044 0.065 1.129", "H 2.361 -1.123 -0.517", "H 0.796 -1.312 0.095", "H -1.258 -1.482 0.836", "H -0.607 -2.774 1.408", "H 0.772 0.382 -1.555", "H 0.465 0.473 -3.075", "H -2.655 1.814 -1.555", "H -1.386 0.944 -1.787", "H -2.174 0.415 0.212", "H -1.328 0.609 1.496"], "held point 1": ["F 0.633 -2.985 0.666", "Ge 1.457 -1.719 -0.205", "F 3.001 -2.408 -0.631", "F 0.608 -1.676 -1.723", "N 1.614 -0.111 0.575", "O -1.866 -0.874 0.253", "O -0.623 0.143 2.444", "O -1.634 0.992 -1.728", "O 0.917 1.916 -1.321", "H 0.895 0.032 1.310", "H -0.739 1.394 -1.595", "H -1.838 -0.196 -0.469", "H -2.795 -1.143 0.316", "H -1.180 -0.193 1.696", "H -0.917 1.056 2.585", "H -2.258 1.727 -1.631", "H 2.548 0.008 0.979", "H 0.952 2.775 -0.874", "H 1.226 1.263 -0.647"], "intermediate 1": ["F 1.004 -2.805 -1.230", "Ge 0.803 -1.215 -0.370", "F -0.673 -1.821 0.408", "F 2.255 -1.538 0.601", "N 0.681 -0.222 -1.895", "O -2.006 0.639 -2.161", "O -1.592 1.695 0.310", "O 0.899 0.114 3.319", "O 0.629 0.423 0.722", "H 1.107 0.703 -1.808", "H 1.063 -0.701 -2.711", "H -1.095 0.243 -2.157", "H -2.612 -0.118 -2.155", "H -1.849 1.375 -0.595", "H -1.471 2.653 0.222", "H 1.832 0.069 3.583", "H 0.518 -0.726 3.622", "H -0.234 0.947 0.580", "H 0.739 0.285 1.714"], "saddle 1": ["F -2.048 -1.204 -0.657", "Ge -0.873 -0.962 0.730", "F 0.393 -0.864 2.080", "F -1.402 -2.522 1.413", "N -1.568 0.686 1.134", "O 0.393 0.461 -2.315", "O -0.673 2.376 -0.923", "O 0.489 -1.125 -0.498", "O 2.830 -0.876 0.738", "H -1.350 0.992 2.084", "H -2.578 0.733 0.986", "H -0.230 0.179 -3.005", "H -0.021 1.269 -1.853", "H -0.012 3.004 -0.593", "H -0.962 1.847 -0.126", "H 1.407 -1.064 -0.094", "H 0.436 -0.377 -1.439", "H 3.395 -1.664 0.738", "H 2.373 -0.890 1.600"], "intermediate 2": ["F -1.024 2.233 1.545", "Ge 0.191 1.685 0.288", "F 0.880 3.325 0.225", "F 1.422 1.183 -1.043", "N 0.898 0.390 1.422", "O -2.403 -1.032 -0.122", "O -1.168 1.340 -0.840", "O -0.021 -1.845 0.509", "O 1.233 -1.457 -1.739", "H 0.674 0.579 2.402", "H 1.914 0.319 1.328", "H -3.001 -0.914 0.633", "H -0.995 -1.628 0.297", "H -2.107 -0.123 -0.370", "H -0.824 1.103 -1.717", "H 0.355 -0.944 0.975", "H 0.462 -1.843 -0.385", "H 2.106 -1.870 -1.823", "H 1.407 -0.501 -1.584"], "saddle 2": ["F -1.814 0.056 0.559", "Ge -0.370 -0.206 1.711", "F -1.539 -0.287 3.055", "F 1.007 -0.408 2.923", "N 0.148 -1.709 0.759", "O 0.871 1.383 -1.359", "O -1.670 0.882 -2.019", "O 1.701 -0.892 -1.213", "O 0.208 1.446 1.275", "H 0.656 -2.373 1.348", "H 1.101 -1.279 -0.447", "H -2.250 1.645 -2.162", "H 0.698 1.557 -0.396", "H 1.331 0.199 -1.342", "H -0.048 1.293 -1.740", "H 1.497 -1.392 -2.022", "H -1.846 0.591 -1.097", "H -0.651 -2.188 0.339", "H 0.971 1.682 1.829"], "intermediate 3": ["F -0.280 0.580 3.281", "Ge -0.798 -0.060 1.656", "F -2.344 -0.560 2.367", "F -1.486 -0.540 0.001", "N -0.698 1.751 0.958", "O 0.104 -0.435 -2.181", "O 0.579 -1.155 1.589", "O 1.263 1.796 -1.042", "O 1.215 -2.484 -0.698", "H -1.577 2.018 0.498", "H 0.067 1.815 0.234", "H -0.637 -0.445 -1.538", "H 0.881 -1.870 -1.391", "H 0.696 -1.645 0.732", "H -0.299 -0.456 -3.063", "H 2.140 1.550 -0.710", "H 0.953 1.014 -1.555", "H 0.725 -3.309 -0.837", "H -0.504 2.434 1.699"], "saddle 3": ["F -2.264 0.460 2.268", "Ge -0.551 0.211 1.743", "F -0.728 -1.529 2.090", "F 0.126 0.956 3.204", "N 1.270 -0.230 1.062", "O 0.778 -1.301 -1.566", "O 0.510 1.351 -2.089", "O -1.876 -1.307 -0.690", "O -0.714 1.385 0.394", "H 1.786 -0.807 1.733", "H 1.216 -0.747 0.162", "H 0.097 1.444 -1.199", "H 1.236 -1.874 -2.197", "H -0.967 -1.383 -1.055", "H 1.313 1.892 -2.053", "H -2.238 -0.516 -1.116", "H 0.798 -0.386 -1.943", "H 1.817 0.622 0.896", "H -1.611 1.758 0.357"], "intermediate 4": ["F 0.501 -0.423 -2.821", "Ge 0.575 0.016 -1.055", "F 1.682 1.445 -1.336", "F -0.386 -1.429 -0.517", "N 2.229 -1.142 -0.952", "O 0.904 0.357 0.916", "O -1.069 -0.062 2.514", "O -0.942 1.045 -1.081", "O -2.916 0.756 0.732", "H 2.018 -2.104 -1.238", "H 2.613 -1.177 -0.003", "H 1.210 1.263 1.088", "H 0.123 0.173 1.556", "H -1.166 -1.004 2.723", "H -1.846 0.165 1.934", "H 2.963 -0.788 -1.573", "H -0.730 1.964 -1.306", "H -3.528 0.081 0.400", "H -2.234 0.866 0.018"], "saddle 4": ["F -0.539 -1.053 -1.085", "Ge 0.820 0.126 -0.776", "F 2.344 1.082 -0.447", "F 1.772 -0.795 -1.983", "N 2.111 -2.062 0.668", "O -2.533 1.851 -0.534", "O -2.008 0.502 1.519", "O -0.065 1.467 -1.589", "O 0.404 0.162 1.013", "H 2.194 -2.446 1.613", "H 3.062 -1.848 0.360", "H -3.200 1.452 -1.115", "H -0.981 0.285 1.348", "H -2.315 1.044 0.670", "H -2.497 -0.340 1.530", "H -1.666 1.757 -1.013", "H 0.466 2.279 -1.611", "H 0.856 -0.639 1.357", "H 1.774 -2.823 0.075"], "the products' complex": ["F -0.360 -1.604 3.225", "Ge -0.071 -0.364 1.981", "F -0.454 -1.622 0.700", "F 0.307 0.852 3.313", "N -0.347 -0.806 -1.979", "O -2.036 1.308 -1.176", "O -1.485 0.599 1.436", "O 2.203 0.222 -1.343", "O 1.592 -0.223 1.316", "H 0.636 -0.455 -1.948", "H -0.480 -1.415 -1.157", "H -0.529 -1.317 -2.848", "H -1.672 2.193 -1.327", "H -1.844 1.109 -0.229", "H -1.592 1.378 2.007", "H 2.982 -0.309 -1.567", "H -1.000 0.003 -1.874", "H 2.109 0.399 1.853", "H 2.041 0.051 -0.385"]}, "run_times": ["search by a learned potential (OrbMol-v2) plus a model of solvation, 2 runs (12 to 19 atoms): 287 to 1,131 s each on 16 vCPUs (AMD EPYC, Intel Xeon).", "convergence of saddles, with the descents to their ends, by B3LYP-D4 in C-PCM water, in PySCF, 9 runs (19 atoms): 145 to 525 s each on 8 vCPUs (AMD EPYC, Intel Xeon).", "relaxation of the lowest candidates by B3LYP-D4 in C-PCM water, in PySCF, 6 runs (19 atoms): 222 to 385 s each on 8 vCPUs (AMD EPYC, Intel Xeon).", "vibrations by B3LYP-D4 in C-PCM water, in PySCF, 11 runs (19 atoms): 301 to 576 s each on 16 vCPUs (AMD EPYC, Intel Xeon).", "def2-TZVPD single points in PySCF, in four functionals in SMD water, and in ωB97M-V also in C-PCM and a vacuum, 19 runs (3 to 19 atoms): 14 to 562 s each on 4 vCPUs (AMD EPYC, Intel Xeon).", "search by a learned potential (OrbMol-v2) plus a model of solvation, 4 runs (3 to 7 atoms): 10 to 112 s each on 4 vCPUs (AMD EPYC).", "relaxation of the lowest candidates by B3LYP-D4 in C-PCM water, in PySCF, 5 runs (3 to 12 atoms): 17 to 133 s each on 4 vCPUs (AMD EPYC, Intel Xeon).", "vibrations by B3LYP-D4 in C-PCM water, in PySCF, 5 runs (3 to 12 atoms): 7 to 235 s each on 4 vCPUs (AMD EPYC, Intel Xeon)."]}